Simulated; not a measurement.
{"formula": "K4Si23", "space_group": "Pm-3n", "property": "sound speeds, the Debye temperature, and rough estimates of the thermal conductivity", "method": {"name": "Christoffel's equation for sound, starting from the crystal as relaxed in SCAN", "program": "VASP 6.6.1", "run_in": "SCAN", "by_quantity": ["Debye temperature, longitudinal speed of sound, transverse speed of sound: SCAN, from the elastic constants"], "in_general": "The elastic constants, from strained cells in the ground state's own method, give the speeds and the Debye temperature. Cahill's model gives the conductivity of a glass, and Slack's formula a rough one for the crystal, with no scattering calculated and the anharmonicity guessed from Poisson's ratio. In our test on 51 measured crystals, with r²SCAN's elastic constants, Slack's was typically off by a factor of 2.6, either way. The ground state's own program gives the stresses. Our own scripts fit the elastic constants to them, and apply the published formulas."}, "structure": {"cell": {"a": 10.252}, "sites": [["K", "2a", 0, 0, 0], ["K", "6c", 0.25, 0, 0.5], ["Si", "6d", 0.25, 0.5, 0], ["Si", "16i", 0.1849, 0.1849, 0.1849], ["Si", "24k", 0, 0.1184, 0.3066]], "relaxed_in": "SCAN", "starting_structure": "a calculated one from the Materials Project"}, "values": {"longitudinal_sound_speed_of_a_polycrystal_in_km/s": 8.12, "shear_sound_speed_of_a_polycrystal_in_km/s": 4.93, "Debye_mean_of_the_sound_speeds_in_km/s": 5.44, "highest_sound_speed_in_any_direction_in_km/s": 8.29, "lowest_sound_speed_in_any_direction_in_km/s": 4.64, "acoustic_impedance_of_a_polycrystal_in_MRayl": 20.1, "Debye_temperature_from_the_elastic_constants_in_K": 597, "least_lattice_thermal_conductivity_at_300_K_by_Cahill's_model_in_W/(m_K)": 1.1, "lattice_thermal_conductivity_at_300_K_by_Slack's_formula_in_W/(m_K)": null}, "notes_on_the_results": {"notes": ["Sound, from the elastic constants by VASP's SCAN: in a polycrystal 8.12 km/s lengthwise and 4.93 in shear, from a bulk modulus of 83.0 GPa, a shear modulus of 60.1 GPa and a density of 2.47 g/cm³. Its acoustic impedance is 20.1 MRayl.", "The three waves' speeds in km/s are 7.89, 5.13 and 5.13 along a. Over all directions they range from 4.64 to 8.29.", "Debye temperature: 597 K, from a mean speed of 5.44 km/s, which is over the single crystal's directions and weights the slowest waves most.", "Cahill's model gives 1.10 W/(m K) at 300 K for the conductivity that its lattice would have as a glass, which is roughly the least that it could have.", "In SCAN it is a metal, whose electrons carry and scatter heat, so Slack's estimate is left out."]}, "run_times": {"this_calculation": ["The learned potential PET-OMat, finite-difference Hessian to precondition DFT's relaxation, 2 runs (54 atoms): 23 to 24 s each on 4 vCPUs (AMD EPYC).", "VASP, SCAN relaxation in a fixed cell for the elastic constants, 2 runs (54 atoms, 6×6×6 k-mesh): 59 min (5 steps) and 69 min (4 steps) on 32 vCPUs.", "Together these used 69 vCPU-hours."]}}